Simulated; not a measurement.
{"subject": "A step of wet etching: the Si–Ge bond of SiH(SiH₃)₂–GeH₃, attacked in water by peracetic acid, as an oxidant, with 3 further water molecules", "context": "The cluster is a free molecule that stands for one site of SiGe, with no lattice to hold it. The etchant is met in mixtures of HF, H₂O₂ and acetic acid. Clusters and etchants are crossed systematically, so this needn't be a workable etch, and one step's rate isn't a film's etch rate.", "cluster_smiles": "[SiH3][SiH:1]([SiH3])[GeH3:2]", "etchant_smiles": "[OH:3][O:4]C(C)=O", "numbered_atoms": "1 is the centre, 2 leaves it, and 3 or an atom like it attacks, and parts from 4. Protons on N, O, S and halogens are free to move, so the names are of the starting forms.", "total_charge": 0, "method": {"search": "A learned potential (OrbMol-v2), with a correction for the solvent that we fitted to DFT, searched at random for the complexes, intermediates and saddles, with protons passing directly or by way of the other molecules. It kept only paths on which the named etchant breaks the named bond, though a water may bind the centre too, and which leave the cluster's other bonds whole. So an attack by another of the molecules, on another bond or on a capping group may be faster. Most of that search ran on a quicker network that we taught to copy the potential, which then refined the lowest. All structures are closed shells, so no path by way of radicals, or of the solid's own electrons and holes, was searched.", "structures_and_vibrations": "B3LYP-D4 in PySCF, in a C-PCM continuum of water with SMD's radii (but at least 2 Å for metals), then converged the lowest candidates, followed each saddle downhill to both its ends by relaxations in short steps, and gave the vibrations, by differences of its forces. Its basis is def2-SVP on H to F, and def2-TZVP on heavier atoms without the main groups' f functions, with diffuse functions on N, chalcogens and halogens. Every structure, vibration and energy here is from DFT or beyond. ", "energies": "Final energies are single points by PySCF, in the def2-TZVPD basis with density fitting, in SMD's continuum of water at 25 °C, with SMD18's radii for Br and I and at least 2 Å for each metal. Elements past Kr have def2's scalar-relativistic core potentials, and there is no other relativity, no spin–orbit coupling and no counterpoise correction. The second continuum is C-PCM, with 1.2 times the van der Waals radii (1.32 Å for H, and at least 2.4 Å for metals) and no surface tensions. The values in a vacuum are on the same structures. There most ions with two or more negative charges don't bind their last electrons, which only the basis holds in. CCSD(T) is a composite estimate of its basis limit in a vacuum, with ωB97M-V's solvation energy added: Hartree–Fock in quadruple zeta, MP2's correlation extrapolated from triple and quadruple zeta (both by PySCF), and Psi4's DLPNO-CCSD(T) less its local MP2 in triple zeta, with its normal cut-offs, but for a tight one on pairs and looser ones on triples. The bases are jun-cc-pV(n+d)Z for H, B to F and Al to Cl, cc-pwCVnZ for the d block, and aug-cc-pwCVnZ less its highest diffuse shell for the heavier p block, with core potentials from Cu on. The d block's outer cores and the heavier p block's d shells are correlated, and other cores are frozen. On 14 small reactions of ours, the local approximation was 0.014 eV (0.6% of their mean size) from canonical CCSD(T) on average, and at most 0.04 eV (3%), and bound every complex a little too weakly.", "charges_and_bond_orders": "Charges, Wiberg's bond orders (both in intrinsic atomic orbitals) and frontier levels are ωB97M-V's in SMD. Atoms are numbered by their lines in that point's own structure, and angles are in degrees.", "free_energies": "A free energy adds to each method's energy the zero-point and thermal terms of a rigid rotor and harmonic oscillator, with Grimme's free-rotor entropy for soft modes, at 1 mol/L. Each state is the lowest arrangement that was found for it, with no symmetry number or entropy of conformers, so values are for one bond. Changes of conformer and of hydrogen bonds, the moves of protons away from an intermediate's centre or within the reactants' and products' complexes, and a metal's uptake of water are all taken to be fast.", "barriers_and_rates": "The barrier is the largest rise in free energy along the path, from the separate reactants, their complex, or any intermediate that is reached before that rise's top. B3LYP-D4, with estimated thermal terms, judges which minima off the path are so reached. But where such a minimum seemed deep enough to raise the barrier, and its way in lay within about 30 kJ/mol of that top, ωB97M-V at 25 °C settles it for all methods. Every method's barrier is along the path that is lowest by ωB97M-V, which needn't be its own lowest. Rates are Eyring's, with no tunnelling or recrossing. The continuum is that of pure water at 25 °C at every temperature, which is a rough stand-in for a hot or concentrated bath, and its own entropy is counted in the energy. Bringing molecules together costs a gas's entropy here, so a barrier from the separate reactants probably grows too fast with temperature, by roughly 15 kJ/mol in 100 K, and these rates give no reliable activation energy."}, "known_errors": "These calculations missed their check against measurements, in every method. On 31 measured rates of molecules in water, ωB97M-V's barriers are 13 kJ/mol (17%) off on average, which is over a hundredfold in rate. It orders 49 of 53 clearly different pairs of molecules' rates rightly, but its differences are about as far off as the measured ones are large. Against 19 etch rates of Si, Ge and their compounds, each taken as one site's barrier, it's 27 kJ/mol (30%) off, and orders only 16 of 21 clear pairs rightly, so it doesn't predict selectivities. Its 22 activation energies are 30 kJ/mol (51%) too low on average. No molecule tested an oxidation, fluoride's attack on Si, or any bond of Si or Ge but Si–O, and nothing tested HfO₂, ZrO₂, a low-k film or any III–V compound but AlN. For bonds of Ge, ωB97M-V rightly makes SiGe slower than Si in TMAH, but with a barrier 40 kJ/mol (46%) too high. That of Ge in H₂O₂ is 57 (83%) too high, which wrongly makes it slower than Si there, though it really etches far faster. In our oxidations by peroxides, ωB97M-V is on average 14 kJ/mol (about 12% of the barrier) above CCSD(T) at 100 highest saddles whose O–O is over 1.7 Å, by up to 49, but on average level with it at 292 shorter ones. So a barrier with a long O–O is probably too high, and its choice between two mechanisms with unlike O–O lengths is unreliable. The products' complex is the lowest oxidised form that was found, which may lie further steps beyond the last saddle. In our own tests, three new searches in place of the one, with an earlier and less thorough way of following them up, moved 102 barriers by 4 kJ/mol (6%) on average, 13 of them by over 10, and by at most 26. Converging and vibrating the structures again in a triple-zeta basis on every atom moved 21 smaller cases' barriers by 1.2 kJ/mol (1.4%) on average, and by at most 4. The forces leave out the grid's response. Adding it, on a finer grid, moved 34 structures' free energies by 0.3 kJ/mol on average (0.4% of a typical barrier), and by at most 3.", "separate_reactants": {"about": "The zero of every level is the cluster alone at 1 mol/L, and the etchant together with its waters at 1 mol/L, each in the continuum.", "cluster": {"centre": "Si2", "centre's_charge": 0.04, "centre's_neighbours": [{"atoms": "Si2–Ge4", "group": "GeH₃, which leaves", "length_ang": 2.394, "bond_order": 0.99, "charge": 0.25}, {"atoms": "Si2–Si1", "group": "SiH₃", "length_ang": 2.345, "bond_order": 1.0, "charge": 0.41, "angle_from_the_leaving_atom": 110}, {"atoms": "Si2–Si3", "group": "SiH₃", "length_ang": 2.345, "bond_order": 1.0, "charge": 0.41, "angle_from_the_leaving_atom": 110}, {"atoms": "Si2–H8", "group": "H", "length_ang": 1.491, "bond_order": 0.96, "charge": -0.1, "angle_from_the_leaving_atom": 109}], "highest_filled_eV": -9.611, "lowest_empty_eV": 1.115}, "etchant_with_its_waters": {"molecules": "C₂H₄O₃ + 3 H₂O", "highest_filled_eV": -11.032}}, "mechanism": "oxidation in one step", "lowest_path_found": [{"point": "the reactants' complex", "molecules": "C₂H₄O₃ + GeSi₃H₁₀ + 3 H₂O", "free_energy_at_25_C_kJ_per_mol": {"ωB97M-V": 21.9, "PBE0-D3(BJ)": 20.7, "r²SCAN-D4": 23.6, "LC-ωPBE-D3(BJ)": 20.2, "ωB97M-V in C-PCM": 34.3}, "energy_without_thermal_terms_by_ωB97M-V_kJ_per_mol": -30.9, "centre": "Si2", "centre's_charge": 0.04, "centre's_neighbours": [{"atoms": "Si2–Ge4", "group": "GeH₃, which leaves", "length_ang": 2.392, "bond_order": 0.99, "charge": 0.26}, {"atoms": "Si2–Si1", "group": "SiH₃", "length_ang": 2.344, "bond_order": 1.0, "charge": 0.41, "angle_from_the_leaving_atom": 110}, {"atoms": "Si2–Si3", "group": "SiH₃", "length_ang": 2.345, "bond_order": 1.0, "charge": 0.41, "angle_from_the_leaving_atom": 110}, {"atoms": "Si2–H16", "group": "H", "length_ang": 1.486, "bond_order": 0.96, "charge": -0.1, "angle_from_the_leaving_atom": 109}], "imaginary_modes_counted_as_real_per_cm": ["19i"]}, {"point": "saddle 1", "what": "Between the two ends of its descents, Si2–O5 forms, Ge4–O5 forms, Si2–Ge4 breaks, O5–O6 breaks, H27 moves from O5 to O10 and H28 moves from O10 to O6.", "unstable_mode_per_cm": "508i", "that_mode_mostly_changes": ["O5–O6", "Ge4–O5", "Si2–O5"], "free_energy_at_25_C_kJ_per_mol": {"ωB97M-V": 126.2, "PBE0-D3(BJ)": 114.1, "r²SCAN-D4": 84.1, "LC-ωPBE-D3(BJ)": 145.7, "ωB97M-V in C-PCM": 137.3}, "energy_without_thermal_terms_by_ωB97M-V_kJ_per_mol": 73.7, "centre": "Si2", "centre's_charge": 0.34, "centre's_neighbours": [{"atoms": "Si2–Ge4", "group": "GeH₃, which leaves", "length_ang": 2.484, "bond_order": 0.75, "charge": 0.21}, {"atoms": "Si2–Si1", "group": "SiH₃", "length_ang": 2.35, "bond_order": 0.96, "charge": 0.36, "angle_from_the_leaving_atom": 124}, {"atoms": "Si2–Si3", "group": "SiH₃", "length_ang": 2.344, "bond_order": 0.97, "charge": 0.36, "angle_from_the_leaving_atom": 121}, {"atoms": "Si2–O5", "group": "O(O)", "length_ang": 1.839, "bond_order": 0.42, "charge": -0.54, "hydrogen_bonds_accepted": 1, "angle_from_the_leaving_atom": 74}, {"atoms": "Si2–H16", "group": "H", "length_ang": 1.554, "bond_order": 0.76, "charge": -0.24, "angle_from_the_leaving_atom": 85}], "other_changing_bonds": [{"atoms": "Ge4–O5", "length_ang": 2.656, "bond_order": 0.15}, {"atoms": "O5–O6", "length_ang": 1.621, "bond_order": 0.76}]}, {"point": "the products' complex", "molecules": "GeSi₃H₁₀O + C₂H₄O₂ + 3 H₂O", "free_energy_at_25_C_kJ_per_mol": {"ωB97M-V": -389.5, "PBE0-D3(BJ)": -370.3, "r²SCAN-D4": -373.9, "LC-ωPBE-D3(BJ)": -386.2, "ωB97M-V in C-PCM": -375.8}, "energy_without_thermal_terms_by_ωB97M-V_kJ_per_mol": -448.5, "centre": "Si2", "centre's_charge": 0.66, "centre's_neighbours": [{"atoms": "Si2–Ge4", "group": "GeH₃(O), which leaves", "length_ang": 3.185, "bond_order": 0, "charge": 0.81}, {"atoms": "Si2–Si1", "group": "SiH₃", "length_ang": 2.358, "bond_order": 0.96, "charge": 0.35}, {"atoms": "Si2–Si3", "group": "SiH₃", "length_ang": 2.351, "bond_order": 0.97, "charge": 0.37}, {"atoms": "Si2–O5", "group": "O(Ge)", "length_ang": 1.661, "bond_order": 0.75, "charge": -0.95, "hydrogen_bonds_accepted": 1}, {"atoms": "Si2–H16", "group": "H", "length_ang": 1.493, "bond_order": 0.91, "charge": -0.15}]}], "barrier": {"at_25_C_kJ_per_mol": {"ωB97M-V": 126.2, "PBE0-D3(BJ)": 114.1, "r²SCAN-D4": 84.1, "LC-ωPBE-D3(BJ)": 145.7, "ωB97M-V in C-PCM": 137.3}, "range_over_the_methods_kJ_per_mol": 61.6, "that_range_as_percent_of_ωB97M-V's_barrier": 49, "by_ωB97M-V_it_runs": "from the separate reactants to saddle 1", "its_parts_by_ωB97M-V_kJ_per_mol": {"energy_in_a_vacuum": 120.4, "the_continuum": -46.7, "zero_point_energy": -3.0, "thermal_enthalpy": -0.7, "minus_T_times_entropy": 56.2}, "the_same_rise_by_the_structures'_B3LYP-D4_kJ_per_mol": 116.6}, "rates": [{"celsius": 25, "barrier_by_ωB97M-V_kJ_per_mol": 126.2, "log10_of_the_rate_per_second_with_1_mol_per_L_of_etchant": {"ωB97M-V": -9.3, "PBE0-D3(BJ)": -7.2, "r²SCAN-D4": -1.9, "LC-ωPBE-D3(BJ)": -12.7, "ωB97M-V in C-PCM": -11.3}, "log10_of_the_dilute_rate_constant_from_the_separate_reactants_by_ωB97M-V_L_per_mol_s": -9.3}, {"celsius": 80, "barrier_by_ωB97M-V_kJ_per_mol": 137.0, "log10_of_the_rate_per_second_with_1_mol_per_L_of_etchant": {"ωB97M-V": -7.4, "PBE0-D3(BJ)": -5.6, "r²SCAN-D4": -1.2, "LC-ωPBE-D3(BJ)": -10.3, "ωB97M-V in C-PCM": -9.0}}], "net_reaction": {"about": "That bond's reaction with the neutral reagent, between separate molecules in the continuum with no explicit water, each at 1 mol/L but for water, which is pure. The path's own products may differ from these, as by taking up water. Against eight measured equilibria, ωB97M-V's net reactions are 28 kJ/mol (109%) too favourable for the four in which HF replaces a borate's OH, and 6 (47%) off on average for the rest.", "smiles": "CC(=O)OO + [SiH3][SiH]([SiH3])[GeH3] >> CC(=O)O + [SiH3][SiH]([SiH3])[O][GeH3]", "free_energy_at_25_C_kJ_per_mol": {"ωB97M-V": -406.9, "PBE0-D3(BJ)": -383.7, "r²SCAN-D4": -386.9, "LC-ωPBE-D3(BJ)": -402.0, "CCSD(T)": -409.6, "ωB97M-V in C-PCM": -401.6}, "energy_without_thermal_terms_by_ωB97M-V_kJ_per_mol": -412.0}, "other_saddles_or_held_points": {"about": "These are the structures' own B3LYP-D4 energies, with no thermal terms, above the reactants' complex. None is on the paths above.", "list": [{"between": ["the reactants' complex", "an adduct"], "is_a_saddle": true, "energy_kJ_per_mol": 70.4, "changing_bonds_ang": ["Si–O 2.13", "O–H 1.56", "O–H 1.10", "O–H 1.36"]}]}, "starts_in_the_search": 6670, "series": ["SiH–GeH₃, with SiH₃ or GeH₃ on the centre, in which what changes is the number of GeH₃ groups on the centre", "SiH(SiH₃)₂–GeH₃ with each etchant"], "structures_ang": {"the separate cluster": ["Si 1.627 1.515 -0.111", "Si -0.474 0.474 -0.096", "Si -0.843 -0.536 1.988", "Ge -0.568 -1.183 -1.822", "H 1.716 2.557 0.947", "H 2.687 0.503 0.139", "H 1.893 2.158 -1.426", "H -1.531 1.496 -0.341", "H -0.797 0.468 3.085", "H -2.167 -1.211 2.024", "H 0.210 -1.555 2.241", "H 0.528 -2.243 -1.591", "H -0.344 -0.548 -3.210", "H -1.937 -1.895 -1.826"], "the reactants' complex": ["Si 0.850 1.868 1.759", "Si 1.510 0.146 0.312", "Si 3.055 0.967 -1.249", "Ge 2.502 -1.637 1.561", "O -2.801 -0.717 -1.553", "O -1.948 0.222 -2.213", "C -1.727 1.337 -1.484", "C -0.916 2.324 -2.266", "O -2.154 1.502 -0.359", "O -2.624 -0.297 1.747", "O -1.209 -2.738 -1.140", "O -1.305 -2.678 1.553", "H -0.240 1.418 2.665", "H 2.011 2.277 2.595", "H 0.379 3.059 1.006", "H 0.324 -0.375 -0.416", "H 2.483 2.097 -2.028", "H 3.462 -0.100 -2.203", "H 4.272 1.453 -0.546", "H 1.525 -2.170 2.632", "H 3.771 -1.141 2.283", "H 2.891 -2.811 0.639", "H -2.174 -1.508 -1.423", "H -0.162 2.766 -1.600", "H -0.437 1.864 -3.139", "H -1.592 3.126 -2.603", "H -2.287 0.248 2.475", "H -2.492 0.254 0.945", "H -1.594 -3.573 -1.447", "H -1.193 -2.798 -0.146", "H -0.437 -2.587 1.975", "H -1.744 -1.797 1.667"], "saddle 1": ["Si -3.194 0.283 -0.299", "Si -1.315 1.574 0.269", "Si -0.622 3.091 -1.380", "Ge -0.116 1.413 2.438", "O -0.028 0.281 0.037", "O 0.022 -0.412 -1.427", "C -0.226 -1.701 -1.389", "C -0.327 -2.299 -2.769", "O -0.390 -2.359 -0.364", "O 2.621 0.705 0.001", "O 3.207 -1.203 1.494", "O 0.992 -2.284 1.958", "H -2.988 -0.780 -1.322", "H -3.746 -0.397 0.910", "H -4.273 1.176 -0.812", "H -2.190 2.629 1.001", "H 0.210 2.500 -2.466", "H -1.799 3.737 -2.030", "H 0.184 4.193 -0.776", "H -1.148 0.831 3.441", "H 0.115 2.891 2.853", "H 1.216 0.675 2.693", "H 2.287 -1.674 1.708", "H -1.399 -2.420 -2.996", "H 0.127 -1.656 -3.533", "H 0.143 -3.292 -2.768", "H 1.627 0.635 -0.021", "H 2.917 0.557 -0.911", "H 3.560 -0.846 2.328", "H 3.003 -0.382 0.849", "H 1.086 -3.230 2.152", "H 0.447 -2.235 1.131"], "the products' complex": ["Si 2.479 1.762 -0.697", "Si 1.102 1.875 1.213", "Si -0.709 3.329 0.844", "Ge 1.333 -1.079 2.383", "O 0.511 0.386 1.650", "O -1.627 0.148 -1.703", "C -0.498 -0.342 -2.170", "C -0.235 -0.001 -3.608", "O 0.267 -1.026 -1.487", "O -0.269 -3.383 -0.122", "O -2.040 -0.169 0.814", "O -2.509 -2.818 1.328", "H 1.682 1.750 -1.950", "H 3.336 0.546 -0.669", "H 3.364 2.959 -0.727", "H 1.930 2.418 2.330", "H -1.490 2.918 -0.350", "H -0.177 4.699 0.608", "H -1.621 3.369 2.019", "H 2.099 -1.769 1.247", "H 0.172 -1.914 2.928", "H 2.264 -0.534 3.476", "H -1.147 -0.003 1.195", "H 0.764 -0.338 -3.908", "H -0.996 -0.496 -4.234", "H -0.336 1.083 -3.762", "H -0.087 -2.515 -0.548", "H 0.508 -3.550 0.433", "H -2.253 -1.107 1.050", "H -1.769 -0.050 -0.704", "H -1.686 -3.111 0.860", "H -2.362 -3.038 2.261"]}, "run_times": ["search by a learned potential (OrbMol-v2) plus a model of solvation (32 atoms): 1,182 s on 32 vCPUs (AMD EPYC).", "convergence of saddles, with the descents to their ends, by B3LYP-D4 in C-PCM water, in PySCF, 3 runs (32 atoms): 1,005 to 2,059 s each on 16 vCPUs (AMD EPYC).", "relaxation of the lowest candidates by B3LYP-D4 in C-PCM water, in PySCF, 2 runs (32 atoms): 573 to 740 s each on 16 vCPUs (AMD EPYC).", "vibrations by B3LYP-D4 in C-PCM water, in PySCF, 3 runs (32 atoms): 882 to 1,299 s each on 32 vCPUs (AMD EPYC, Intel Xeon).", "def2-TZVPD single points in PySCF, in four functionals in SMD water, and in ωB97M-V also in C-PCM and a vacuum, 4 runs (32 atoms): 605 to 1,090 s each on 8 vCPUs (AMD EPYC).", "search by a learned potential (OrbMol-v2) plus a model of solvation, 3 runs (14 to 18 atoms): 31 to 634 s each on 16 vCPUs (AMD EPYC).", "relaxation of the lowest candidates by B3LYP-D4 in C-PCM water, in PySCF, 5 runs (8 to 18 atoms): 30 to 286 s each on 4 vCPUs (AMD EPYC, Intel Xeon).", "vibrations by B3LYP-D4 in C-PCM water, in PySCF, 3 runs (14 to 18 atoms): 124 to 214 s each on 16 vCPUs (AMD EPYC).", "search by a learned potential (OrbMol-v2) plus a model of solvation, 2 runs (8 to 9 atoms): 22 to 279 s each on 4 vCPUs (AMD EPYC).", "vibrations by B3LYP-D4 in C-PCM water, in PySCF, 2 runs (8 to 9 atoms): 50 to 58 s each on 4 vCPUs (AMD EPYC).", "def2-TZVPD single points in PySCF, in four functionals in SMD water, and in ωB97M-V also in C-PCM and a vacuum, 5 runs (8 to 18 atoms): 44 to 325 s each on 4 vCPUs (AMD EPYC)."]}